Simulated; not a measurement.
{"formula": "ErPaV2O8", "space_group": "I-4", "property": "refractive index and optical absorption", "method": {"name": "r²SCAN by independent particles, moved to HSE06's gap, without excitons, local fields, phonons or spin–orbit coupling", "program": "our DFT code", "known_error": "We have no test on magnets or with 4f electrons held in the core, and in our tests on 54 other crystals with direct gaps over 1.2 eV, it missed the refractive index measured below the gap by 3% on average."}, "notes": ["HSE06 can hold up moments and open a false gap in a compound that is really a metal, as many with one d electron or a mixed valence are.", "The onsets share the error of HSE06's gap. In our tests on seven magnetic oxides of Ti or V, HSE06's gap was 0.9 to 2.2 eV wider than the measured one.", "The remaining notes are on the crystal's structure and ground state.", "Few compounds of Pa have been made, so a missing competing phase is likelier than usual.", "Er is calculated as trivalent, with its 4f electrons held in the core, so their moment and levels are left out. Its PAW file is pslibrary's, regenerated with an added f projector that was set by agreement with VASP.", "The ground state's values with spin–orbit coupling are our DFT code's without it, plus the changes that VASP finds in r²SCAN, since our DFT code can't add it with our PAW files that hold 4f electrons in the core.", "r²SCAN can choose the wrong magnetic order, or give one to a crystal that really has none."], "caution": "The crystal's structure or ground state is in some doubt; see the notes after the results.", "values": {"refractive_index_at_long_wavelengths": 2.38, "electronic_permittivity": 5.68, "refractive_index_at_589_nm": 2.7, "refractive_index_at_589_nm_by_polarisation": {"across c": 2.66, "along c": 2.78}, "birefringence_at_long_wavelengths": 0.013, "birefringence_at_589_nm": 0.126, "abbe_number": null, "onset_of_direct_absorption_at_1_per_μm_eV": 2.37, "onset_above_band_gap_eV": 0.16, "onset_of_direct_absorption_at_10_per_μm_eV": 2.43, "direct_absorption_at_589_nm_per_μm": 0, "efficiency_of_an_ideal_solar_cell_0.5_μm_thick_by_direct_absorption_percent": 13.9}, "structure": {"cell": {"a": 5.077, "c": 10.908}, "sites": [["Er", "2a", 0, 0, 0], ["Pa", "2c", 0, 0.5, 0.25], ["V", "2b", 0, 0, 0.5], ["V", "2d", 0, 0.5, 0.75], ["O", "8g", 0.1636, 0.2595, 0.4172], ["O", "8g", 0.1658, 0.7631, 0.8296]], "relaxed_in": "r²SCAN", "starting_structure": "a calculated one from the Alexandria database"}, "ground_state": {"method": "r²SCAN", "program": "our DFT code", "energy_above_hull_meV_per_atom": 60, "magnetic_order_without_4f_moments": "ferromagnetic"}, "notes_on_the_results": {"notes": ["Every transition is moved up by 1.99 eV, which makes the least direct gap 2.35 eV, as in HSE06. The band gap in HSE06 is 2.22 eV, and without phonons nothing is absorbed between the two.", "The transition across r²SCAN's least direct gap, at Γ, is forbidden or nearly so: its Kane energy 2|p|²/m is under 0.01 eV. No transition at that point up to 3.0 eV higher has a mean Kane energy of 1 eV. But absorption is strong just above that gap, so the transition across the least direct gap doesn't describe the edge.", "The polarisations' onsets lie close together: their spread, from where one reaches 1 per μm to where all do, is 0.02 eV.", "Up to 9 eV, the mean ε₂, smoothed by 0.1 eV, has peaks of 5.2 at 2.7 eV, 2.9 at 3.7 eV, 4.7 at 6.3 eV and 6.2 at 7.9 eV.", "The mean index doesn't rise from 656 nm to 486, where it is 2.59 and 2.56, so it has no Abbe number.", "Sunlight (AM1.5G) offers 10.4 mA/cm² above the band gap of 2.22 eV, of which a film 500 nm thick on a mirror, with no reflection at its front, absorbs 7.9 by direct transitions. With only the radiative loss of a perfect absorber with that gap, a film's efficiency would be 13.9%. That is as uncertain as the absorption near the edge.", "The shift exceeds the gap that it corrects, so the strength of the absorption near the edge is uncertain. Where that absorption is strong, the index is uncertain too, even at long wavelengths. In a magnet one shift for all transitions is crude, and those within an ion's own shell, which colour many such crystals, are missing. If p, d or f levels of Pa form a band edge, spin–orbit coupling mixes them, which can brighten a weak or forbidden transition, though not one that parity forbids. The 4f electrons of Er are held in the core, so every transition from or to them is missing, and the real crystal can absorb light below these onsets. r²SCAN misplaces the f levels of Pa, so the transitions from or to them are unreliable.", "The remaining notes are on the crystal's structure and ground state.", "The ground state's band edges weren't searched for again with spin–orbit coupling, so its gap with that may be too wide.", "Without a U, the gap in r²SCAN of a compound with moments on an open d shell can be several times too narrow."]}, "run_times": {"this_property": ["Our DFT code, HSE06 single point with band energies (12 atoms, 4×4×4 k-mesh, bands at 3 k-points, spin-polarised): 3.4 min on 16 vCPUs (Intel Xeon).", "Our DFT code, r²SCAN single point with independent-particle optics, 2 runs (12 atoms, 256 k-points, spin-polarised): 2.0 min (1 k-point for the optics, 42 empty bands) and 13 min (60 empty bands, k·p interpolation between the k-points) on 4 vCPUs (Intel Xeon).", "Together these used 1.9 vCPU-hours."]}}